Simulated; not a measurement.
{"formula": "DyCuOSe", "space_group": "P4/nmm", "property": "electronic permittivity and Born charges", "method": {"name": "HSE06 perturbation theory, with the ions held, on the structure from r²SCAN", "program": "our DFT code", "known_error": "In our tests of HSE06 on 19 crystals without moments, the electronic permittivity was typically 2% from the measured one, and at worst 35% too low, but no tested crystal had 4f in the core."}, "notes": ["The indices and the reflectance, at normal incidence, hold well below the gap and above the vibrations, and the polarisability is by Clausius and Mossotti's relation. A single permittivity is a mean over directions, and the single index and the reflectance follow from the mean electronic permittivity. The principal indices are listed lowest first, and the birefringence is their spread.", "Tensors have x along a and y in the plane of a and b, and a Born tensor is that of the atom at its site's listed position, with a row for each direction of the field.", "The structure's stability wasn't tested in HSE06.", "The remaining notes are on the crystal's structure and ground state.", "Dy is calculated as trivalent, with its 4f electrons held in the core, so their moment and levels are left out. Its PAW file is pslibrary's, regenerated with an added f projector that was set by agreement with VASP.", "r²SCAN puts Cu's and Ag's filled d levels too high, so such a compound's gap is typically 0.6 to 1.1 eV too narrow, and can close."], "values": {"electronic_permittivity": 6.51, "refractive_index": 2.55, "principal_refractive_indices": [2.433, 2.609, 2.609], "birefringence": 0.176, "reflectance_below_the_gap": 0.191, "electronic_polarisability_Å3_per_formula_unit": 10.1, "electronic_permittivity_tensor": [[6.81, 0, 0], [0, 6.81, 0], [0, 0, 5.92]], "born_charges_e": [{"site": "Dy", "mean": 4.41, "tensor": [[4.41, 0, 0], [0, 4.41, 0], [0, 0, 4.39]]}, {"site": "Cu", "mean": 0.81, "tensor": [[0.9, 0, 0], [0, 0.9, 0], [0, 0, 0.62]]}, {"site": "O", "mean": -3.06, "tensor": [[-2.95, 0, 0], [0, -2.95, 0], [0, 0, -3.3]]}, {"site": "Se", "mean": -2.15, "tensor": [[-2.37, 0, 0], [0, -2.37, 0], [0, 0, -1.72]]}]}, "structure": {"origin_choice": 2, "cell": {"a": 3.861, "c": 8.726}, "sites": [["Dy", "2c", 0.25, 0.25, 0.3716], ["Cu", "2a", 0.75, 0.25, 0], ["O", "2b", 0.75, 0.25, 0.5], ["Se", "2c", 0.25, 0.25, 0.8177]], "relaxed_in": "r²SCAN", "starting_structure": "a calculated one from the Materials Project"}, "ground_state": {"method": "r²SCAN", "program": "our DFT code", "energy_above_hull_meV_per_atom": 10, "magnetic_order_without_4f_moments": "none"}, "repeats": [{"of": "the electrons' response", "report": ["Electronic permittivity: no result. By our estimate, VASP's finite fields in HSE06 would take longer for this cell and gap than we allow."]}], "run_times": {"this_property": ["Our DFT code, HSE06 single point (8 atoms, 32 k-points): 21 s on 16 vCPUs (AMD EPYC).", "Our DFT code, HSE06 DFPT permittivity and Born charges with their ground state (8 atoms, 32 k-points, 400-point k-mesh for the field's response in a reduced basis, 864-point k-mesh for the sum of the electric susceptibility, 18-point k-mesh for the exact exchange in that response): 5.4 min on 32 vCPUs (AMD EPYC).", "Together these used 3.0 vCPU-hours."]}}